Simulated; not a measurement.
{"formula": "Sr2CaP2", "space_group": "Ibam", "property": "doping limits", "method": {"name": "r²SCAN+rVV10 supercells of the charged native defects, at one k-point, corrected for their size, and set against HSE06's band edges", "program": "VASP 6.6.1, with our DFT code for the band edges and the permittivity, and pydefect 0.10.1 for the correction", "known_error": "Where two crystals' limits differed by 0.75 eV or more, the one with the lower value had reached the higher measured carrier density in 26 of 26 p-type pairs, mostly against three oxides, and 36 of 47 n-type ones, and in wide gaps the limits can be too hopeful by 0.7 eV or more."}, "notes": ["The limits are from vacancies of Sr, Ca and P; interstitial Sr, Ca and P; the antisites P on Sr, P on Ca, Sr on P and Ca on P. Net charges are in brackets, with any spin. With its electrons paired, each is taken at its usual charges, or, if it has none, at growing charges of both signs, up to one that is too great for it, and beyond 4 only as far as its ions' full charges lead. Unpaired electrons are tried where one of those states has a level for them. A listed state needn't be the defect's stable one anywhere in the gap, and at a high charge may include carriers that the host traps beside it. The supercell has 50 atoms, and its images lie 11.9 Å apart. There, at one mean-value k-point, away from Γ, VASP relaxed 98 defect structures with PBEsol, and then, with r²SCAN+rVV10, each defect's best at each charge that it held. A relaxation stops, often at its first step in the second functional, once it is predicted to gain under 4 meV more in the first or 8 meV in the second, and that gain is counted. One that runs out of steps may have up to 50 meV left. The size correction (after Kumagai and Oba) uses a static permittivity of 11 to 43 by axis.", "A limit is the Fermi level at which the first of these native defects costs nothing, and says nothing of whether a dopant dissolves or is shallow.", "The remaining notes are on the crystal's structure and ground state.", "The gap in r²SCAN+rVV10 is typically 20 to 30% too narrow, by our tests."], "values": {"host_band_gap_eV": 1.96, "p_type_limit_above_valence_band_eV": null, "n_type_limit_below_conduction_band_eV": 0.06, "growth_for_these_limits": "the best for each doping"}, "structure": {"cell": {"a": 7.665, "b": 11.888, "c": 6.544}, "sites": [["Sr", "8j", 0.1401, 0.3535, 0], ["Ca", "4a", 0, 0, 0.25], ["P", "8j", 0.2471, 0.1105, 0]], "relaxed_in": "r²SCAN+rVV10", "starting_structure": "a calculated one from the Alexandria database"}, "ground_state": {"method": "r²SCAN+rVV10", "program": "our DFT code", "energy_above_hull_meV_per_atom": 49, "magnetic_order": "none"}, "notes_on_the_results": {"notes": ["Aligned by the mean electrostatic potential, HSE06's valence-band top lies 0.29 eV below r²SCAN+rVV10's, and its conduction-band bottom 0.13 eV above r²SCAN+rVV10's, whose gap is 1.54 eV with the supercell's settings. The chemical potentials are bounded by the crystal's competing phases, calculated in our DFT code with r²SCAN+rVV10 at 0 K. Any lower form of its own formula is ignored. These energies put the crystal 49 meV per atom above its competing phases of other formulas, so it is taken as level with them, which narrows the chemical potentials' range or fixes them.", "p-type limit: not settled, since the whole cell rearranged around Sr on P (5+) and Sr on P (4+), which might pin first. The structures that did settle put it at 0.03 eV or more, counted from the valence-band top into the gap. With the Fermi level at that value, interstitial Ca (2+) costs nothing. This is with chemical potentials, counted from the elements at 0 K, of −0.99 eV for Sr, −1.19 eV for Ca and −1.69 eV for P, in equilibrium with solid Sr₃P₂ from the Materials Project, solid SrCa₂P₂ from Alexandria and solid Sr₅P₄ (structure by analogy). The limit depends on how stable solid SrCa₂P₂ and solid Sr₅P₄ really are, for which only a predicted structure was used.", "In that growth, with the Fermi level at the valence-band top, the formation energies, in the order in which the donors would pin it, are −0.06 eV for interstitial Ca (2+), 0.01 eV for the P vacancy (2+, spin 1/2), 0.22 eV for the P vacancy (3+), 0.30 eV for interstitial Sr (2+), 0.86 eV for Ca on P (4+, spin 1/2), 1.30 eV for Ca on P (5+), 1.11 eV for Sr on P (3+), 1.20 eV for Ca on P (3+), 1.62 eV for P on Ca (3+), 1.87 eV for interstitial P (3+), 1.47 eV for interstitial P (2+, spin 1/2), 0.76 eV for the P vacancy (+), 2.05 eV for P on Ca (2+, spin 1/2), 2.27 eV for Ca on P (2+, spin 1/2), 1.46 eV for interstitial P (+), 4.49 eV for P on Sr (3+), 1.73 eV for interstitial Ca (+, spin 1/2), 2.01 eV for interstitial Sr (+, spin 1/2), 4.22 eV for P on Sr (2+, spin 1/2), 2.20 eV for P on Ca (+) and 4.09 eV for P on Sr (+). Where a defect costs more at a greater charge, by these energies it never takes that charge with the Fermi level in the gap. For a lower form of P on Sr (+), a lower form of P on Sr (3+), Sr on P (+), Sr on P (2+) and Ca on P (+) there is only a rough estimate from PBEsol, by which each would pin the Fermi level later. Interstitial Ca (2+) has 4 P at 2.78 Å and 4 Sr at 3.15 Å.", "n-type limit: 0.06 eV, counted from the conduction-band bottom into the gap. With the Fermi level there, the Ca vacancy (2−) costs nothing. By HSE06's edges that is too near the edge to tell whether n-type doping is hindered. This is with chemical potentials, counted from the elements at 0 K, of −0.41 eV for Sr, −0.61 eV for Ca and −2.57 eV for P, in equilibrium with solid Sr₃P₂ from the Materials Project, solid SrCa₂P₂ from Alexandria and solid Sr₅P₃ (structure by analogy). The limit depends on how stable solid SrCa₂P₂ and solid Sr₅P₃ really are, for which only a predicted structure was used.", "In that growth, with the Fermi level at the conduction-band bottom, the formation energies, in the order in which the acceptors would pin it, are −0.11 eV for the Ca vacancy (2−), 0.86 eV for the Sr vacancy (2−), 1.47 eV for P on Ca (3−), 2.92 eV for P on Ca (5−), 1.57 eV for the P vacancy (2−, spin 1/2), 2.55 eV for P on Sr (3−), 2.64 eV for interstitial P (3−), 1.92 eV for interstitial P (2−, spin 1/2), 2.90 eV for the P vacancy (3−), 2.22 eV for P on Ca (2−, spin 1/2), 1.43 eV for the P vacancy (−, spin 1), 1.44 eV for the Ca vacancy (−, spin 1/2), 1.67 eV for interstitial P (−), 3.39 eV for P on Sr (2−, spin 1/2), 5.19 eV for Ca on P (3−), 2.75 eV for the Sr vacancy (−, spin 1/2), 2.96 eV for P on Ca (−), 4.13 eV for P on Sr (−) and 4.33 eV for Sr on P (−). Where a defect costs more at a greater charge, by these energies it never takes that charge with the Fermi level in the gap. For a lower form of Sr on P (−), Sr on P (3−), Ca on P (−), a lower form of Ca on P (3−) and Ca on P (2−) there is only a rough estimate from PBEsol, by which each would pin the Fermi level later. Around the Ca vacancy (2−), its 4 nearest P (at first 2.83 Å away) move about 0.2 Å outwards, and its 2 nearest Ca (at first 3.27 Å away) move about 0.3 Å inwards.", "P on Sr (5−), P on Sr (4−) and P on Ca (4−) are left out, since each doesn't hold that charge here, and gives electrons to the conduction band or to distant atoms. Whether a defect holds a charge was tested only in PBEsol or r²SCAN, so a state that is left out might be held with the Fermi level between r²SCAN's band edge and HSE06's. The n-type limit lies beyond r²SCAN's own band edge, so such a state could pin the Fermi level sooner. A hole or an electron in a wide orbital that is made of a band's own states is taken to move with that band's edge from r²SCAN to HSE06. The formation energies above include that change, which is 0.13 eV for interstitial Sr (+, spin 1/2), 0.13 eV for interstitial Ca (+, spin 1/2), 0.54 eV for the P vacancy (3−), 0.29 eV for the Sr vacancy (−, spin 1/2), 0.27 eV for interstitial P (3−), 0.13 eV for interstitial P (2−, spin 1/2) and 0.27 eV for Ca on P (3−)."]}, "run_times": {"this_property": ["Our DFT code, r²SCAN single point, 2 runs (10 atoms): 6 s (32 k-points) and 10 s (144 k-points) on 4 vCPUs (AMD EPYC).", "Our DFT code, r²SCAN single point with band energies, 3 runs (10 atoms): from 7 s (32 k-points, bands at 4 k-points) to 14 s (32 k-points, bands at 63 k-points) on 4 vCPUs, summing to 33 s.", "Our DFT code, HSE06 single point with band energies (10 atoms, 32 k-points, bands at 1 k-point): 48 s on 16 vCPUs (Intel Xeon).", "Our DFT code, r²SCAN DFPT Γ-point phonons, permittivity and Born charges with their ground state (10 atoms, 48 k-points, further k-points of its own for the field's response): 56 s on 16 vCPUs (AMD EPYC).", "Our DFT code, r²SCAN DFPT Γ-point phonons with their ground state (10 atoms, 240 k-points): 97 s on 16 vCPUs (Intel Xeon).", "pydefect, finite-size charge corrections, 139 runs: 2 to 4 s each on 4 vCPUs, summing to 5.8 min.", "Its runs, timed or not, include those on the perfect crystal, and any on an element, but not those behind its hull of competing phases."]}}